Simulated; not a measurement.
{"formula": "K4NpPu3O12", "space_group": "C2/m", "property": "magnetic ground state among collinear orders", "method": {"name": "r²SCAN+U (U = 1 eV on Np and 1 eV on Pu)", "program": "dft", "known_error": "Our tests don't give its error for the magnetic order of a compound of Np or Pu, and it can choose the wrong order, or give one to a crystal that really has none."}, "notes": ["The moments are spins alone, and a site's is that within a sphere whose radius is about 0.4 of its atom's shortest bond.", "A label such as Pu2 counts that element's sites, in the structure's order.", "The values with spin–orbit coupling rest on a further run, with no atom moved and the spins started along c. All the others leave it out. A small change in an actinide's spin doesn't show that the coupling matters little.", "The moments on neptunium and plutonium are the spins alone, without the orbital moment, which opposes the spin and is usually as large or larger. The real moments on neptunium and plutonium, and their order, may be quite different, or they may vanish.", "With spin–orbit coupling a gap in r²SCAN+U is usually too narrow, so it needn't be nearer the real one than the gap without.", "With a U, an order of the f orbitals can distort a crystal far more than it really does."], "caution": "Some of these results are doubtful; see the notes after them.", "structure": {"cell": {"a": 8.546, "b": 12.094, "c": 7.4, "beta": 125.11}, "sites": [["K", "2a", 0, 0, 0], ["K", "2b", 0, 0.5, 0], ["K", "4f", 0.25, 0.25, 0.5], ["Np", "2c", 0, 0, 0.5], ["Pu", "2d", 0, 0.5, 0.5], ["Pu", "4e", 0.25, 0.25, 0], ["O", "4g", 0, 0.2433, 0], ["O", "4i", 0.231, 0, 0.4829], ["O", "8j", 0.1219, 0.3714, 0.7578], ["O", "8j", 0.1286, 0.1212, 0.7418]], "relaxed_in": "r²SCAN+U (U = 1 eV on Np and 1 eV on Pu)", "starting_structure": "a calculated one from the Alexandria database"}, "values": {"magnetic_order": "antiferromagnetic", "kind_of_order_is_decided_in_this_method": true, "net_moment_μB_per_formula_unit": 0.0, "site_moments_μB": {"Np": [1.05, -1.05], "Pu2": [2.79, -2.79], "Pu1": [3.45, -3.45], "O3": [0.08, -0.08], "O2": [0.05, -0.05]}, "with_spin_orbit": {"sizes_of_spin_moments_μB": {"Np": 0.98, "Pu": {"from": 2.59, "to": 3.28}}}, "without_it_on_the_same_k_points": {"sizes_of_spin_moments_μB": {"Np": 1.05, "Pu": {"from": 2.79, "to": 3.45}}}, "list_of_orders": [{"order": "the ground state's order (spins opposed in none of the Np–Pu1 pairs at 4.27 Å, all of the Pu2–Pu2 pairs at 4.27 Å, all of the Np–Pu2 pairs at 4.28 Å and all of the Np–Pu1 pairs at 6.05 Å)", "energy_meV_per_magnetic_atom": -10.4}, {"order": "Np opposed to Pu (spins opposed in all of the Np–Pu1 pairs at 4.27 Å, none of the Pu2–Pu2 pairs at 4.27 Å, all of the Np–Pu2 pairs at 4.28 Å and all of the Np–Pu1 pairs at 6.05 Å)", "energy_meV_per_magnetic_atom": -10.0}, {"order": "spins opposed in all of the Np–Pu1 pairs at 4.27 Å, all of the Pu2–Pu2 pairs at 4.27 Å, none of the Np–Pu2 pairs at 4.28 Å and none of the Np–Pu1 pairs at 6.05 Å", "energy_meV_per_magnetic_atom": -4.5}, {"order": "parallel spins", "energy_meV_per_magnetic_atom": 0}, {"order": "spins opposed in all of the Np–Pu1 pairs at 4.27 Å, all of the Pu2–Pu2 pairs at 4.27 Å, all of the Np–Pu2 pairs at 4.28 Å and none of the Np–Pu1 pairs at 6.05 Å", "energy_meV_per_magnetic_atom": 0.5}]}, "ground_state": {"method": "r²SCAN+U", "program": "dft", "energy_above_hull_meV_per_atom": 41}, "notes_on_the_results": {"notes": ["By their coarse meshes of k-points, the list's energies can be several meV off.", "The crystal's relaxation began in space group Im-3m with 20 atoms in the primitive cell, and didn't keep that symmetry.", "Spins are opposed in all of the Pu2–Pu2 pairs at 4.27 Å and in all of the Np–Pu2 pairs at 4.28 Å. The pairs that O bridges at over 140° are Np–O–Pu at 4.28 Å (174 to 176°), 2/3 opposed; and Pu–O–Pu at 4.28 Å (176 to 177°), 1/3 opposed.", "This is the lowest state found from 20 collinear starts. The list's distances and energies, per Np or Pu atom, are from rougher runs with fewer k-points, on the structure relaxed from parallel spins. With the two compared states relaxed and with the full k-points, this state lies 10.8 meV per Np or Pu atom below parallel spins. In rougher runs, whose k-points may differ, another magnetic order lies only 0.4 meV per Np or Pu atom above the one that is given, and has a gap in r²SCAN+U that is about 0.3 eV narrower. The list leaves out further states, from −1.1 up.", "The electrons with a U may settle in several states, and this is the lowest that a search found in this cell. The orbitals with a U have less symmetry than the starting structure, and the atoms were free to follow. A run that starts from free atoms' orbitals, with high parallel spins, ends instead in a metal. That lies 36 meV per atom above the lowest state that a search of the orbitals finds, with both on a starting guess that a learned potential had relaxed and DFT hadn't.", "The ground state's band edges weren't searched for again with spin–orbit coupling, so its gap with that may be too wide."]}}